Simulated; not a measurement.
{"formula": "Sc2InAl", "space_group": "P4/mmm", "property": "plasma frequency and Fermi velocity", "method": {"name": "r²SCAN", "program": "The DFT code and BoltzTraP2 26.3.1", "known_error": "In our tests on 28 metals, its plasma frequencies missed the measured ones by 13% in the median and were mostly too high, most of all in the magnets Fe and FeSn, at 1.7 and 2.6 times the measured."}, "notes": ["BoltzTraP2 interpolated the bands from 234 irreducible k-points. The sums over the Fermi surface are at 300 K, without spin–orbit coupling. The plasma frequency is Drude's, unscreened. All electrons are taken to have one mean free path λ, which isn't calculated. Correlations that make electrons heavier are left out.", "These are the figures of the magnetic order that is given, and can change much with that order.", "The remaining notes are on the crystal's structure and ground state.", "r²SCAN can give a metal moments that are too large, or that the real one lacks, and can choose the wrong order."], "structure": {"cell": {"a": 3.121, "c": 8.545}, "sites": [["Sc", "2g", 0, 0, 0.2632], ["In", "1c", 0.5, 0.5, 0], ["Al", "1d", 0.5, 0.5, 0.5]], "relaxed_in": "r²SCAN", "starting_structure": "a calculated one from the Alexandria database"}, "values": {"plasma_frequency_eV": 3.56, "rms_fermi_velocity_1e5_m_per_s": 4.26, "resistivity_times_mean_free_path_1e-16_ohm_m2": 17.9, "lowest_plasma_frequency_eV": 3.51, "highest_plasma_frequency_eV": 3.59, "resistivity_times_mean_free_path_along_best_axis_1e-16_ohm_m2": 17.6, "resistivity_times_mean_free_path_along_worst_axis_1e-16_ohm_m2": 18.7}, "ground_state": {"method": "r²SCAN", "program": "dft", "energy_above_hull_meV_per_atom": 9, "magnetic_order": "antiferromagnetic"}, "notes_on_the_results": {"notes": ["The plasma frequency is 3.59 eV in the ab plane and 3.51 along c, with a root mean square of 3.56. On their own k-mesh, these sums have 0.56 states per eV and atom at the Fermi level.", "The resistivity times λ is 17.6 × 10⁻¹⁶ Ω m² in the ab plane and 18.7 along c, with a harmonic mean of 17.9."]}, "run_times": {"this_property": ["r²SCAN single point with band energies, 3 runs (4 atoms, 2,700 k-points, spin-polarised): from 33 s (bands at 320 k-points) to 37 s (bands at 98 k-points) on 4 vCPUs, summing to 1.8 min.", "BoltzTraP2, band interpolation and Boltzmann transport, 2 runs (4 atoms, 10 bands): 12 s (98 irreducible k-points) and 14 s (234 irreducible k-points) on 4 vCPUs (Intel Xeon).", "Together these used 8.7 vCPU-minutes."]}}